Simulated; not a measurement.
{"fragment": "Al(CH3)3", "formula": "AlC3H9", "covered_by": "dmap*, 3 in the cell, or 1.6 a nm²", "abbreviations": {"dmap": "1-dimethylamino-2-propoxide, C5H12NO"}, "face": "θ-CuAl₂(001)", "about": "Part of a network of reactions for the thermal atomic layer deposition of CuAl2 on itself. The slab was cut from the crystal at rev-vdW-DF2's lattice (a = 6.044, c = 4.870 Å), and is 7.1 Å thick, with its lowest 55% of atoms held and Al outermost. In rev-vdW-DF2 it had the lowest surface energy of 29 endings of 9 low-index faces that aren't polar, each in its smallest cell, at chemical potentials midway between those of the film's equilibria with its two neighbouring solids. In rev-vdW-DF2's tests of this slab with Cl, CO and an adatom, a finer k-mesh than the energies' moved an energy of adsorption by up to 0.07 eV (5.8%), a wider cell (where the site was the same) by 0.02 eV (1.8%), and more held layers by 0.10 eV (8.0%), where the percentages are of those energies' mean size. The film is taken to be this form of the crystal, though it may grow in another, or be amorphous.", "method": "Plane-wave PAW DFT in our DFT code. rev-vdW-DF2 made the structures and vibrations, from starts that learned potentials proposed, and r²SCAN+rVV10, optB88-vdW and RPBE are single points on those structures. optB88-vdW is close kin to rev-vdW-DF2, so their agreement shows little. RPBE has no dispersion, so it binds large fragments too weakly, to the slab and to each other. A star marks what is adsorbed. Energies are electronic, with no zero-point energy unless they say so. PET-MAD ran with D3 dispersion. The slab is Al80Cu30, with its lowest 60 atoms held, in a cell of 1.83 nm² by 27.5 Å, with a dipole correction. Its k-mesh is 2×2 shifted for structures and 3×3 for energies, which are extrapolated from a Gaussian smearing of 0.2 eV. Each energy had a search for lower electronic states. rev-vdW-DF2's also tested for a magnet, and the other methods have spin only where it found one. In a bond or a structure the slab's atoms are marked (s) and the layer's (l), and z is from the slab's highest atom under the layer alone. Atoms count as bonded within 1.22 times the sum of their covalent radii plus 0.1 Å, and hollows of different stacking aren't told apart. Wavenumbers are with the slab held still, so by the reduced mass the stretch of a bond to one of its atoms is too low, by up to about half where that atom is much the lighter. The layer is held still too, so the stretch of a heavy atom's bond to one of its light atoms can be several times too low. The layer's copies are spectators, and whatever the equation names is added to them. Every structure has that same count, which stay whole on the slab but are arranged anew, and its energy is taken against the layer alone, as its own search arranged it, which needn't be the lowest way. What is added can squeeze the spectators into the rest of a small cell, which can cost more than on a wide face at this coverage. Only a metal atom that is added, bare or in a complex, may bond to spectators, and not if one of its ligands is their like. Any other bond to one counts as another species, and so as another step. Whether such a layer would form, or last at a process's temperature, isn't tested here.", "the_layer_alone_in_rev-vdW-DF2": {"copies_by_their_bonds": {"N to 1 Al; O to 2 Al": 3}}, "known_errors": ["Against 9 binding energies of H, O and small molecules on Ru, Rh and Ir, derived from measurements, the mean absolute error was 0.33 eV (29% of the mean size) in rev-vdW-DF2, 0.49 (43%) in r²SCAN+rVV10, 0.33 (29%) in optB88-vdW and 0.29 (25%) in RPBE. In rev-vdW-DF2, all of them were too strong. RPBE's error is mostly that of NH₃ and two alkanes, which it binds too weakly or not at all. In rev-vdW-DF2, 7 differences between them of over 0.2 eV (0.61 on average) were 25% off, and 100% had the right sign. So rev-vdW-DF2 missed our pass mark (0.2 eV and 25%, with differences under 50% off and 85% right in sign). Trends between faces are barely tested. No measured case had a halogen, a precursor or a large ligand, or was on Mo or a compound.", "In all 26 whole reactions that were checked against tabulated enthalpies (of metal halides, carbonyls and RuO₄), all four methods put the way from the gaseous precursor to the film too far uphill, by a mean 1.6 to 1.9 eV a molecule (47% to 57% of the mean size). Their spread doesn't show this error, and how it's shared among the steps is unknown.", "That check is of clean faces. Among spectators only two values were checked, water's binding among O on Ru and CO's barrier to burning among O on Rh (with 0.44 of a layer, against the measured 0.5), and the mean absolute error was 0.18 eV (20% of the mean size) in rev-vdW-DF2, 0.33 (37%) in r²SCAN+rVV10, 0.18 (21%) in optB88-vdW and 0.27 (30%) in RPBE. These are too few for a pass.", "A lower arrangement may exist. A fragment that is no step's reactant has seldom had such a start.", "Of 161 random states and tops on covered faces, a search twice as long from another seed found one lower by over 0.1 eV for 29 (18%), by 1.12 eV at most, and only a higher one for 25. It found one for 1 of the 2 that had none.", "In 14 random cases with no spin in the narrower cells, VASP's r²SCAN+rVV10 gave the saddles' heights over their two ends within 0.008 eV of this program's on average (1.0% of their mean size), and 0.04 eV at worst."], "search": "The learned potential PET-MAD relaxed 56 starts, and then 32 changes to the lowest. The starts brought the free molecule down onto the layer or into a hole in it, or took its poses from the clean face, so a lower form may lie behind a barrier. Some were set aside, as it broke up (3 starts). Another learned potential relaxed the lowest again. DFT relaxed 5 of the proposed structures.", "reaction": "Al(CH3)3(g) → Al(CH3)3*", "its_energy_eV": {"covered": {"rev-vdW-DF2": -0.9, "r²SCAN+rVV10": -0.92, "optB88-vdW": -1.13, "RPBE": 0.27, "range": "1.40 eV, 174% of their mean size (0.23 eV without RPBE)", "signs": "differ, but only by RPBE's"}, "clean": {"rev-vdW-DF2": -0.98, "r²SCAN+rVV10": -1.14, "optB88-vdW": -1.03, "RPBE": -0.21}}, "rise_from_the_clean_face_eV": {"rev-vdW-DF2": 0.09, "r²SCAN+rVV10": 0.22, "optB88-vdW": -0.1, "RPBE": 0.48, "range": "0.58 eV, 261% of their mean size (0.32 eV without RPBE)", "signs": "differ"}, "entrance": "PET-MAD pressed the molecule through the layer onto the slab and lifted it off in several ways, and DFT relaxed only the highest point of the lowest one or two, with the height of its centre held and springs that keep its bonds from stretching far, which can raise it. A point whose layer then moved by over 0.8 Å is passed over, so the easiest way in may be lower. It lay 6.3 Å from the slab, and at -0.11 eV against the free molecule in rev-vdW-DF2. So no clear barrier over the gas was seen, but the potential may hide one further in.", "in_rev-vdW-DF2": {"bonded": "Al to 1 Al", "bonded_on_the_clean_face": "Al to 2 Al; C to 1 Al", "bonds_to_the_slab_Å": {"Al1–Al(s)": [2.83]}, "own_bonds_Å": {"Al1–C2": 2.0, "Al1–C6": 2.02, "Al1–C10": 2.02}, "bader_charge_e": -0.29, "bader_charges_e": {"Al1": 2.07, "C2": -0.64, "C6": -0.65, "C10": -0.65}, "work_function_eV": {"the_layer_alone": 2.04, "with_it": 2.72}, "wavenumbers_cm-1": "39 70 90 117 126 135 155 176 195 209 214 216 494 547 556 560 596 615 676 682 702 1127 1133 1141 1380 1384 1401 1406 1409 1417 2874 2891 2894 2945 2957 2960 2962 2985 2988", "to_the_nearest_spectators_Å": ["H5–H(l) 2.10", "H5–H(l) 2.32", "C6–H(l) 2.59"], "structure_Å": "Al1 0.00 0.00 2.83; C2 -1.97 0.28 2.73; H3 -2.50 -0.57 2.26; H4 -2.39 0.43 3.74; H5 -2.22 1.17 2.13; C6 0.35 -1.75 3.78; H7 0.35 -2.63 3.11; H8 -0.48 -1.89 4.49; H9 1.29 -1.77 4.36; C10 0.81 1.58 3.80; H11 0.04 1.97 4.49; H12 1.68 1.31 4.42; H13 1.11 2.41 3.14; Al(s) 0.58 0.07 0.07; H(l) -4.30 0.91 1.98; H(l) -3.35 3.20 2.24; H(l) 2.41 -2.05 2.23"}, "notes": ["Some of the clean face's values are from a cell of another width."], "run_times": ["a search for a fragment's layers with the learned potential PET-MAD (300 atoms): 11,188 s on 16 vCPUs (AMD EPYC).", "anneals by molecular dynamics, and relaxations with a learned potential, and not DFT (167 atoms): 135 s on one shared H100.", "relaxations with a learned potential, and not DFT, 2 runs (167 to 180 atoms): 2 to 5 s each on one shared H100.", "rev-vdW-DF2 relaxation of a slab in our DFT code, 10 runs (167 to 180 atoms): 190 to 1,184 s each on 16 vCPUs (AMD EPYC, Intel Xeon).", "rev-vdW-DF2 single point on a slab in our DFT code, with a search for lower electronic states, 5 runs (167 to 180 atoms): 50 to 773 s each on 16 vCPUs (AMD EPYC, Intel Xeon).", "a search for a fragment's poses with the learned potential PET-MAD (123 atoms): 1,104 s on 16 vCPUs (AMD EPYC).", "a search for a fragment's poses among spectators with the learned potential PET-MAD (180 atoms): 3,329 s on 16 vCPUs (Intel Xeon).", "r²SCAN+rVV10 single point on a slab in our DFT code, with a search for lower electronic states, 4 runs (167 to 180 atoms): 226 to 389 s each on 16 vCPUs (AMD EPYC, Intel Xeon).", "optB88-vdW single point on a slab in our DFT code, with a search for lower electronic states, 4 runs (167 to 180 atoms): 83 to 148 s each on 16 vCPUs (AMD EPYC, Intel Xeon).", "RPBE single point on a slab in our DFT code, with a search for lower electronic states, 4 runs (167 to 180 atoms): 75 to 279 s each on 16 vCPUs (AMD EPYC, Intel Xeon).", "rev-vdW-DF2 force constants of an adsorbate by finite differences in our DFT code, 3 runs (180 atoms): 725 to 5,542 s each on 16 vCPUs (AMD EPYC, Intel Xeon).", "rev-vdW-DF2 relaxation with a molecule's height held in our DFT code, with the learned potential PET-MAD choosing the steps, 2 runs (180 atoms): 177 to 339 s each on 16 vCPUs (AMD EPYC, Intel Xeon).", "a run of our DFT code that needed more memory (180 atoms): 769 s on 16 vCPUs (Intel Xeon).", "rev-vdW-DF2 single point on a slab in our DFT code, with a search for lower electronic states (180 atoms): 174 s on 32 vCPUs (AMD EPYC)."]}